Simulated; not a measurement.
{"formula": "Cr4Mn2Ga3N3", "space_group": "C2/c", "property": "plasma frequency and Fermi velocity", "method": {"name": "r²SCAN", "program": "The DFT code and BoltzTraP2 26.3.1", "known_error": "In our tests on 28 metals, its plasma frequencies missed the measured ones by 13% in the median and were mostly too high, most of all in the magnets Fe and FeSn, at 1.7 and 2.6 times the measured."}, "notes": ["BoltzTraP2 interpolated the bands from 524 irreducible k-points. The sums over the Fermi surface are at 300 K, without spin–orbit coupling. The plasma frequency is Drude's, unscreened. All electrons are taken to have one mean free path λ, which isn't calculated. Correlations that make electrons heavier are left out.", "These are the figures of the magnetic order that is given, and can change much with that order.", "The remaining notes are on the crystal's structure and ground state.", "r²SCAN can give a metal moments that are too large, or that the real one lacks, and can choose the wrong order."], "values": {"plasma_frequency_eV": 2.58, "rms_fermi_velocity_1e5_m_per_s": 3.64, "resistivity_times_mean_free_path_1e-16_ohm_m2": 29.2, "lowest_plasma_frequency_eV": 0.44, "highest_plasma_frequency_eV": 3.2, "resistivity_times_mean_free_path_along_best_axis_1e-16_ohm_m2": 19.5, "resistivity_times_mean_free_path_along_worst_axis_1e-16_ohm_m2": 751}, "structure": {"cell": {"a": 8.699, "b": 5.063, "c": 13.185, "beta": 102.73}, "sites": [["Cr", "8f", 0.1107, 0.0852, 0.0832], ["Cr", "8f", 0.2233, 0.0828, 0.4166], ["Mn", "8f", 0.049, 0.418, 0.9013], ["Ga", "4e", 0, 0.9454, 0.25], ["Ga", "8f", 0.1812, 0.4023, 0.25], ["N", "4c", 0.25, 0.25, 0], ["N", "8f", 0.0834, 0.2496, 0.5001]], "relaxed_in": "r²SCAN", "starting_structure": "a calculated one from the Open Quantum Materials Database"}, "ground_state": {"method": "r²SCAN", "program": "dft", "energy_above_hull_meV_per_atom": 50, "magnetic_order": "antiferromagnetic"}, "notes_on_the_results": {"notes": ["The plasma frequency is 3.20 eV along a, 3.10 along b and 0.44 normal to the ab plane, with a root mean square of 2.58. On their own k-mesh, these sums have 0.23 states per eV and atom at the Fermi level.", "The resistivity times λ is 19.5 × 10⁻¹⁶ Ω m² along a, 19.9 along b and 751 normal to the ab plane, with a harmonic mean of 29.2."]}, "run_times": {"this_property": ["r²SCAN single point with band energies, 5 runs (24 atoms, 300 k-points, spin-polarised): from 92 s (bands at 70 k-points) to 7.9 min (bands at 320 k-points) on 16 vCPUs, summing to 22 min.", "BoltzTraP2, band interpolation and Boltzmann transport, 3 runs (24 atoms, 14 bands): from 6 s (70 irreducible k-points) to 8 s (524 irreducible k-points) on 4 vCPUs (Intel Xeon), summing to 21 s.", "Together these used 6.0 vCPU-hours."]}}